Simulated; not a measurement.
{"formula": "CaIr2GaSi", "space_group": "P4/nmm", "property": "electric field gradients and quadrupole couplings", "method": {"name": "r²SCAN", "program": "dft", "known_error": "These runs use's own PAW data, which differ from the ground state's."}, "notes": ["The gradients are for atoms at rest. Vzz is the tensor's principal value of largest size. A coupling is the size of eQVzz/h, for the isotope's tabulated quadrupole moment Q (Stone, IAEA, INDC(NDS)-0833, 2021). A site's number counts its element's sites in the structure's order.", "Spin–orbit coupling is left out, which can move the gradients at and beside Ir. In our tests it moved some heavy elements' by next to nothing, and Bi's in Bi₂Se₃ by over half."], "caution": "Some of these results are doubtful; see the notes after them.", "values": {"sites": {"Ca": {"Vzz_1e21_V_per_m2": 1.57, "asymmetry": 0.0, "isotope": "43Ca", "quadrupole_coupling_size_MHz": 1.55, "highest_NQR_line_MHz": 0.332}, "Ir1": {"Vzz_1e21_V_per_m2": 21.4, "asymmetry": 0.0, "Vzz_axis": "along c", "isotope": "191Ir", "quadrupole_coupling_size_MHz": 422, "highest_NQR_line_MHz": 211}, "Ir2": {"Vzz_1e21_V_per_m2": -18.1, "asymmetry": 0.0, "Vzz_axis": "along c (towards a neighbouring Si)", "isotope": "191Ir", "quadrupole_coupling_size_MHz": 357, "highest_NQR_line_MHz": 178}, "Ga": {"Vzz_1e21_V_per_m2": -2.04, "asymmetry": 0.0, "isotope": "69Ga", "quadrupole_coupling_size_MHz": 8.43, "highest_NQR_line_MHz": 4.21}, "Si": {"Vzz_1e21_V_per_m2": -2.48, "asymmetry": 0.0}}}, "structure": {"origin_choice": 2, "cell": {"a": 4.126, "c": 10.124}, "sites": [["Ca", "2c", 0.25, 0.25, 0.2475], ["Ir", "2a", 0.75, 0.25, 0], ["Ir", "2c", 0.25, 0.25, 0.6447], ["Ga", "2b", 0.75, 0.25, 0.5], ["Si", "2c", 0.25, 0.25, 0.8782]], "relaxed_in": "r²SCAN", "starting_structure": "a calculated one from the Open Quantum Materials Database"}, "ground_state": {"method": "r²SCAN", "program": "dft", "energy_above_hull_meV_per_atom": 0, "magnetic_order": "none"}, "notes_on_the_results": {"notes": ["By Löwdin's projections in the DFT code, Ir1's d orbitals hold 8.15 electrons, and dxy + dx²−y² − (dxz + dyz)/2 − dz² is −0.26, with z along the axis of Vzz; Ir2's d orbitals hold 8.24 electrons, and dxy + dx²−y² − (dxz + dyz)/2 − dz² is +0.15, with z along the axis of Vzz. These counts move charge from anions to cations, so they compare only between sites with like neighbours, and to about 0.03 electron. A positive imbalance makes Vzz more positive, but uneven p orbitals, which aren't counted, often outweigh it.", "The gradient at Ir1 and Ir2 is less sure than the known error says.", "At Ca, Ga and Si, a coarser mesh of k-points may change the gradient by up to a quarter, or by 0.04 × 10²¹ V/m² where it is small."]}, "run_times": {"this_property": ["r²SCAN single point with electric field gradients (10 atoms, 2,312 k-points): 67 s on 4 vCPUs (Intel Xeon).", "r²SCAN single point with electric field gradients on a coarser k-mesh as a check (10 atoms, 1,152 k-points): 34 s on 4 vCPUs (Intel Xeon).", "r²SCAN single point (10 atoms, 576 k-points): 27 s on 4 vCPUs (AMD EPYC).", "Together these used 8.5 vCPU-minutes."]}}